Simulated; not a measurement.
{"material": "amorphous Al₃₈Hf₃₇Si₂₅ oxide", "family": "amorphous high-κ oxides", "design": {"base": "Al", "second": "Hf", "second_percent": 37, "third": "Si", "third_percent": 25, "fourth": null, "fourth_percent": 0, "nitrogen": 0}, "nominal_atomic_percent": {"Al": 13.52, "Hf": 13.17, "O": 64.41, "Si": 8.9}, "method": "One cell of this glass, which learned potentials quenched from the melt and DFT then relaxed. One cell's values scatter about the glass's. Springs kept the hot anions from pairing. So fast a quench leaves more disorder than a real glass has, and the composition may really crystallise or unmix. VASP then calculated the cells in r²SCAN+rVV10 at one k-point, without spin. A cell counts as relaxed if no force is over 0.15 eV/Å. A learned potential proposes how the ions follow a strain or a field, and directions in which it slides are pinned. That can leave one cell's modulus a fifth too high. The moduli are Voigt's averages, an upper bound. Neighbours are counted within 1.32 times the cation's usual distance to its three nearest anions, and their means are over the cations. The mean bond length averages each kind of bond's median. The formation energy is from the elements' crystals and molecules, whose runs had their own cutoff and k-meshes, with no correction. The electrons' responses are plain r²SCAN's. The spectrum is of independent electrons on a finer mesh, with the empty bands raised by HSE06's shift. Tauc's line is fitted where α is 30,000 to 200,000 per cm, and no gap is given where it ends well below the cells' lowest transitions. The index is at 633 nm, from ε∞ in a finite field, with that spectrum's dispersion.", "check_against_measurements": {"summary": "Against measurements on dense films and bulk glasses of oxides and oxynitrides, this method's mean error, and its root-mean-square error in a change, were: density 1% low and 5% (45 cases); Young's modulus 18% low and 21% (29 cases); index 1% high and 3% (34 cases); dielectric constant κ 3% low and 37% (76 cases); Tauc gap 13% low and 23% (31 cases, and 1 with no value). Over amorphous materials of all sorts, they were 1% high and 2% for 50 bond lengths, and 1% high and 13% for 53 coordination numbers. No formation energy or thermal conductivity was compared.", "properties": {"density": {"bar": "met", "least_change_taken_as_resolved": "12%"}, "Young's modulus": {"bar": "missed, with an error in a change of 21% (23% among films), against a bar of 11% and 64% for predicting no change", "least_change_taken_as_resolved": "26%"}, "refractive index": {"bar": "missed, with an error in a change of 4.1% among films, against a bar of 3.5% and 19% for predicting no change", "least_change_taken_as_resolved": "7%"}, "dielectric constant κ": {"bar": "missed, with an error in a change of 37% (45% among films), against a bar of 15% and 90% for predicting no change", "least_change_taken_as_resolved": "57%"}, "Tauc gap": {"bar": "missed, with an error in a change of 23%, against a bar of 9% and 39% for predicting no change", "least_change_taken_as_resolved": "26%"}, "mean bond length": {"bar": "missed, with an error in a change of 2.7% among films, against a bar of 2% and 22% for predicting no change", "least_change_taken_as_resolved": "4%"}, "mean coordination number": {"bar": "missed, with an error in a change of 13% (15% among films), against a bar of 10% and 69% for predicting no change", "least_change_taken_as_resolved": "17%"}}}, "atoms_in_the_cell": {"Al": 12, "Hf": 13, "O": 62, "Si": 9}, "density_g_per_cm3": 5.551, "youngs_modulus_gpa": 126.041, "mean_coordination": 5.0, "mean_bond_length_angstrom": 1.904, "formation_energy_ev_per_atom": -3.318, "bulk_modulus_gpa": 111.178, "shear_modulus_gpa": 48.069, "failures": [], "structure_from_the_learned_potential": {"cubic_cell_side_angstrom": 10.553, "positions_angstrom": {"Al": [[1.328, 5.988, 1.278], [7.09, 1.208, 3.261], [9.642, 0.401, 9.748], [10.037, 1.653, 2.293], [8.856, 4.263, 5.729], [4.589, 1.623, 1.53], [0.567, 3.042, 6.455], [0.25, 5.899, 7.202], [7.704, 5.941, 0.821], [9.71, 9.437, 6.369], [1.375, 5.406, 4.523], [2.238, 0.873, 9.694]], "Hf": [[7.491, 2.571, 0.117], [7.642, 1.782, 6.933], [4.779, 5.015, 0.83], [7.566, 4.85, 8.333], [0.31, 3.561, 9.605], [4.556, 3.04, 8.001], [8.633, 8.126, 8.811], [5.015, 0.708, 5.204], [6.006, 10.542, 9.186], [1.261, 8.447, 9.237], [4.438, 6.43, 8.282], [6.618, 7.995, 6.249], [2.733, 8.077, 5.981]], "O": [[6.823, 6.793, 4.682], [6.358, 6.342, 7.719], [9.603, 9.358, 2.056], [1.532, 1.633, 6.417], [2.236, 9.004, 2.262], [9.426, 2.73, 6.541], [1.26, 4.484, 0.435], [5.974, 9.588, 5.345], [2.868, 4.554, 4.531], [4.28, 3.336, 1.524], [4.153, 4.839, 6.857], [8.786, 9.442, 10.408], [9.05, 4.991, 1.38], [3.044, 6.308, 1.813], [5.526, 4.518, 4.436], [9.002, 0.976, 3.568], [1.005, 9.431, 6.271], [6.526, 9.295, 0.462], [3.074, 0.789, 0.948], [8.19, 6.408, 9.675], [4.254, 2.638, 5.862], [2.278, 10.305, 8.289], [1.115, 7.371, 0.279], [8.622, 8.08, 6.806], [7.899, 7.486, 1.566], [8.369, 4.821, 3.974], [10.546, 7.12, 8.42], [10.163, 9.628, 8.494], [5.145, 1.01, 3.141], [10.29, 3.236, 2.878], [6.831, 1.594, 5.015], [4.245, 4.705, 9.383], [6.678, 4.6, 0.043], [9.356, 1.567, 0.641], [5.538, 1.012, 7.446], [7.272, 3.889, 6.47], [0.465, 5.717, 2.963], [3.118, 7.507, 4.121], [6.765, 8.928, 8.291], [3.262, 10.204, 5.844], [4.663, 8.328, 1.948], [8.922, 3.69, 9.437], [2.649, 7.469, 8.094], [7.933, 1.025, 9.104], [5.755, 1.379, 0.165], [8.706, 0.256, 6.6], [6.315, 5.589, 2.249], [6.462, 3.089, 8.646], [1.278, 6.576, 5.879], [0.92, 4.264, 7.795], [7.261, 2.46, 2.066], [9.114, 5.449, 7.024], [7.422, 9.918, 2.763], [0.581, 1.623, 9.35], [0.969, 0.779, 2.495], [1.202, 10.116, 0.068], [5.035, 7.0, 10.278], [3.266, 2.128, 9.053], [9.485, 9.06, 4.667], [4.565, 7.616, 6.536], [4.358, 9.475, 9.898], [0.181, 4.333, 5.268]], "Si": [[9.655, 4.666, 2.795], [8.06, 9.046, 1.324], [5.113, 8.494, 0.399], [4.208, 4.198, 5.316], [1.834, 10.396, 1.569], [6.691, 5.469, 3.82], [9.012, 9.887, 3.445], [3.269, 7.788, 2.551], [1.962, 0.146, 6.739]]}}, "structure_relaxed_by_dft": {"cubic_cell_side_angstrom": 10.517, "positions_angstrom": {"Al": [[1.34, 5.962, 1.281], [7.066, 1.209, 3.249], [9.616, 0.397, 9.706], [10.01, 1.659, 2.292], [8.825, 4.248, 5.703], [4.563, 1.617, 1.519], [0.56, 3.041, 6.436], [0.246, 5.886, 7.199], [7.659, 5.911, 0.82], [9.671, 9.407, 6.373], [1.361, 5.397, 4.508], [2.24, 0.856, 9.668]], "Hf": [[7.471, 2.564, 0.109], [7.595, 1.789, 6.905], [4.743, 4.993, 0.823], [7.538, 4.84, 8.306], [0.313, 3.532, 9.586], [4.536, 3.046, 7.972], [8.58, 8.098, 8.788], [4.986, 0.71, 5.175], [5.962, 0.002, 9.138], [1.256, 8.42, 9.201], [4.422, 6.425, 8.253], [6.598, 7.974, 6.22], [2.717, 8.051, 5.969]], "O": [[6.799, 6.77, 4.658], [6.337, 6.33, 7.688], [9.592, 9.305, 2.058], [1.526, 1.632, 6.39], [2.243, 8.968, 2.278], [9.389, 2.71, 6.523], [1.283, 4.462, 0.437], [5.967, 9.566, 5.306], [2.847, 4.541, 4.495], [4.243, 3.322, 1.528], [4.129, 4.847, 6.823], [8.78, 9.405, 10.377], [9.023, 4.969, 1.356], [3.06, 6.273, 1.807], [5.501, 4.501, 4.41], [8.975, 0.98, 3.564], [0.999, 9.392, 6.257], [6.518, 9.272, 0.449], [3.055, 0.775, 0.945], [8.145, 6.38, 9.648], [4.23, 2.634, 5.841], [2.28, 10.255, 8.262], [1.157, 7.347, 0.287], [8.595, 8.034, 6.782], [7.857, 7.451, 1.565], [8.337, 4.805, 3.949], [10.491, 7.096, 8.419], [10.116, 9.603, 8.436], [5.125, 0.999, 3.117], [10.271, 3.237, 2.869], [6.797, 1.606, 4.99], [4.237, 4.684, 9.342], [6.65, 4.567, 0.027], [9.349, 1.569, 0.635], [5.508, 1.008, 7.4], [7.236, 3.881, 6.429], [0.464, 5.716, 2.948], [3.124, 7.454, 4.123], [6.724, 8.9, 8.254], [3.253, 10.167, 5.818], [4.673, 8.302, 1.963], [8.896, 3.672, 9.394], [2.625, 7.429, 8.059], [7.896, 1.01, 9.088], [5.72, 1.382, 0.158], [8.632, 0.239, 6.574], [6.29, 5.563, 2.222], [6.447, 3.064, 8.596], [1.264, 6.553, 5.87], [0.92, 4.252, 7.781], [7.248, 2.462, 2.058], [9.081, 5.425, 7.01], [7.411, 9.889, 2.746], [0.584, 1.603, 9.297], [0.966, 0.775, 2.507], [1.182, 10.077, 0.072], [5.031, 6.972, 10.252], [3.26, 2.104, 9.02], [9.473, 9.029, 4.665], [4.556, 7.625, 6.532], [4.327, 9.436, 9.874], [0.166, 4.324, 5.247]], "Si": [[9.623, 4.661, 2.779], [8.043, 9.009, 1.326], [5.108, 8.467, 0.409], [4.184, 4.191, 5.291], [1.816, 10.348, 1.575], [6.668, 5.445, 3.796], [8.998, 9.854, 3.442], [3.277, 7.75, 2.556], [1.956, 0.146, 6.716]]}}, "run_times": ["melt and quench on the learned potential PET-MAD-S 1.6 (with VASP's single points, to correct its pressure), 6 runs (96 to 104 atoms): 4,236 to 12,791 s each on 4 vCPUs (AMD EPYC, Intel Xeon).", "r²SCAN+rVV10 relaxation in VASP, 6 runs (96 to 104 atoms): 194 to 612 s each on 16 vCPUs (AMD EPYC, Intel Xeon).", "r²SCAN response to a field in VASP, 4 runs (101 to 104 atoms): 1,368 to 1,709 s each on 16 vCPUs (AMD EPYC).", "r²SCAN+rVV10 force constants in VASP, 4 runs (101 to 104 atoms): 686 to 754 s each on 16 vCPUs (AMD EPYC).", "r²SCAN+rVV10 elastic constants in VASP, 6 runs (96 to 104 atoms): 592 to 1,403 s each on 16 vCPUs (AMD EPYC, Intel Xeon).", "HSE06 levels in VASP, 4 runs (101 to 104 atoms): 127 to 223 s each on 16 vCPUs (AMD EPYC, Intel Xeon).", "r²SCAN optical spectrum in VASP, 4 runs (101 to 104 atoms): 359 to 727 s each on 16 vCPUs (AMD EPYC, Intel Xeon)."]}